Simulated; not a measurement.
{"material": "amorphous SiO₂/largely crystalline HfO₂ with an oxide layer of 75% Nb and 25% Zr", "family": "dipole layers between amorphous silica and largely crystalline hafnia", "design": {"dopant": "Nb", "codopant": "Zr", "share": 25}, "added_cations_1e14_per_cm2": {"Nb": 5.44, "Zr": 1.81}, "method": "Learned potentials made this structure. NEP89 quenched the two films, and PET-MAD relaxed them, and then, with every mass set to 25 u, melted the middle of the stack at 5000 K, held it at 3200 K for 4.5 ps, cooled it to 1400 K in 9 ps and then to 100 K, and relaxed it. r²SCAN at 500 eV (PAW, Γ point, dipole correction) then relaxed it for up to 12 steps, towards 0.12 eV/Å. Atoms tagged 0 stayed where the potentials put them, and those tagged 2 moved as one body. The undoped stacks' and crystalline oxides' values were calculated beforehand in the DFT code, with the same PAW files. A threshold shift is the vacuum step of a blank, which is the same stack with a layer of HfO₂, less this stack's.", "check_against_measurements": "This method missed its check: for six elements, differences between mean shifts were 0.32 V off, where 0.25 was allowed and predicting no change gives 0.44. That supports a large change's direction, and not its size. The other quantities are unchecked. No measured shift was compared for Nb. No measured shift was compared for Zr.", "limits": "There is no silicon channel, gate metal or fixed charge, and the layer was put at the interface by hand. The potentials have no explicit long-range electrostatics. PET-MAD's energies favour large dipoles more than r²SCAN's do, so it probably exaggerates differences between layers. The slab's free faces can set its gap. The melt's height is fixed by an assumed volume for each oxide, which the added thickness mostly repeats.", "note": "This is one small glass. Its step scatters from glass to glass by 0.6 to 1.2 V, depending on the layer, so only the mean of many is a prediction. A state's shares are as the DFT code divides it among the atoms, and another division would give other shares.", "zero_of_the_shifts": "The blank only adds HfO₂ to HfO₂, which should shift nothing, yet its vacuum step lies 0.26 ± 0.05 V from that of the stack with no layer, for an unknown cause. So the zero of these shifts is unsure by about that much, and those from the blank were mostly more negative than the measured ones. This layer's mean shift is negative from the blank and positive from the stack with no layer, so the calculation doesn't show which way it moves a threshold.", "threshold_shift_of_all_cells_V": {"mean": -0.156, "standard_error": 0.06, "cells": 126, "mean_from_the_stack_with_no_layer": 0.112}, "r2SCAN": {"vacuum_step_hafnia_less_silica_eV": -1.571, "slab_gap_eV": 3.819, "highest_filled_state_shares": {"Si": 0.0, "O": 0.95, "Hf": 0.02, "Nb": 0.02, "Zr": 0.01}, "lowest_empty_state_shares": {"Si": 0.0, "O": 0.31, "Hf": 0.05, "Nb": 0.54, "Zr": 0.1}, "threshold_shift_V": -0.224, "largest_force_left_eV_per_angstrom": 0.104, "dopants": {"Nb": {"effective_coordination_number": 4.08, "oxygen_bond_angstrom": 1.884, "share_of_its_oxygens_on_Si": 0.25, "share_of_its_oxygens_on_Hf": 0.33}, "Zr": {"effective_coordination_number": 4.69, "oxygen_bond_angstrom": 2.072, "share_of_its_oxygens_on_Si": 0.09, "share_of_its_oxygens_on_Hf": 0.45}}, "Si_O_Si_bridges": 45, "oxygens_on_one_Si": 6, "O_O_bonds": 0}, "structure_from_the_learned_potentials": {"cell_angstrom": [10.5, 10.5, 30.0], "elements": "Si O O Si O O Si O O O O O O O O O O O Si Si O Si O O O O Si Si O O Si O O Si Si O Si O Si Si O O O O Si Si O O O O O O O Si Si O O O Si Si Si O O Si O O O Si O O O Si O O O O Hf O O O O Hf O O O O Hf O O O O O O Hf O Hf O O Hf O O O O Hf Hf Hf Hf Hf O Hf Hf Hf Hf O Hf Hf Hf O Hf O O O O Hf O Hf O O O O O O O O O O Hf O O Hf O Hf O O O Nb O O O O Zr O O Nb O O O Nb O Nb Nb O O O O O O O Zr O Nb", "tags": "001001101000110110010000100110111011001001111000011011011100100101110101111211211112112222121222212212221121211121221122111221112212122211222112111111111111111111111111111", "positions_angstrom": [[9.808, 4.388, 6.244], [6.827, 3.411, 8.038], [9.763, 6.932, 12.225], [0.954, 9.727, 6.692], [6.502, 7.398, 5.696], [5.147, 8.293, 12.968], [2.918, 4.424, 9.237], [2.878, 5.903, 8.6], [8.629, 7.482, 10.0], [0.759, 0.532, 5.706], [5.803, 4.938, 6.248], [9.678, 7.114, 7.7], [4.895, 6.944, 10.182], [4.256, 0.672, 11.695], [9.866, 4.404, 7.859], [3.038, 8.398, 9.361], [8.599, 1.469, 12.3], [4.779, 7.23, 7.533], [6.358, 0.833, 6.68], [8.335, 0.142, 11.322], [8.28, 4.0, 5.85], [10.03, 7.358, 6.136], [0.396, 3.266, 5.752], [7.738, 0.859, 7.578], [6.374, 4.688, 10.283], [0.888, 8.255, 6.01], [6.811, 3.658, 6.442], [10.072, 7.052, 10.638], [2.048, 9.968, 11.307], [4.859, 0.7, 7.396], [0.183, 4.287, 9.237], [7.27, 6.09, 15.903], [6.124, 2.119, 12.655], [3.263, 0.778, 7.83], [5.84, 3.513, 9.31], [5.286, 5.277, 12.592], [3.914, 7.117, 8.876], [10.159, 9.804, 7.714], [5.714, 1.21, 11.387], [6.037, 6.415, 6.891], [4.265, 3.652, 8.857], [2.667, 4.402, 10.851], [5.866, 2.104, 10.06], [1.595, 3.796, 8.616], [6.729, 5.17, 11.796], [0.844, 1.93, 6.557], [7.196, 6.24, 8.05], [6.655, 10.052, 5.699], [10.175, 5.834, 5.57], [2.01, 2.01, 11.717], [0.125, 5.746, 9.923], [2.39, 1.992, 7.12], [0.587, 8.223, 10.285], [2.823, 0.829, 11.002], [7.415, 8.677, 6.093], [8.686, 9.237, 12.052], [0.127, 3.413, 10.638], [3.081, 1.012, 9.416], [9.21, 0.554, 8.225], [8.287, 7.394, 8.468], [1.478, 3.525, 11.598], [6.299, 2.237, 5.835], [8.869, 8.301, 5.449], [2.103, 8.494, 10.693], [10.222, 1.77, 7.756], [7.847, 4.115, 12.295], [6.731, 10.496, 11.138], [7.633, 2.637, 12.954], [7.6, 8.695, 7.735], [9.037, 0.392, 9.857], [2.43, 9.941, 7.36], [8.382, 7.733, 12.656], [3.779, 5.9, 18.397], [4.47, 8.27, 18.805], [6.104, 5.382, 20.771], [6.275, 8.954, 24.54], [6.562, 3.89, 19.064], [2.968, 9.356, 17.096], [2.777, 8.957, 24.542], [7.98, 5.373, 19.063], [1.233, 0.238, 18.903], [10.05, 9.459, 19.085], [8.205, 2.718, 18.935], [4.521, 6.552, 22.538], [1.648, 0.863, 15.939], [2.09, 6.19, 15.733], [4.52, 2.554, 24.114], [9.773, 6.515, 24.499], [1.023, 9.276, 22.729], [2.773, 3.702, 24.551], [4.65, 3.398, 19.197], [6.271, 1.261, 24.485], [9.382, 4.569, 17.216], [2.774, 10.391, 23.008], [1.016, 1.306, 22.529], [6.275, 10.392, 23.012], [4.519, 1.301, 22.528], [0.942, 3.376, 15.811], [9.774, 10.396, 23.015], [9.775, 8.959, 24.547], [9.819, 5.395, 20.922], [4.524, 9.274, 22.723], [8.024, 1.305, 22.533], [4.525, 7.808, 24.118], [0.983, 1.575, 20.457], [8.071, 1.364, 20.429], [1.021, 2.554, 24.119], [2.769, 4.118, 18.92], [6.268, 3.702, 24.542], [1.068, 6.689, 20.376], [7.94, 6.726, 20.498], [9.722, 4.138, 19.237], [8.026, 7.808, 24.119], [6.38, 7.92, 20.317], [6.272, 5.142, 23.018], [2.772, 5.143, 23.024], [4.485, 6.756, 20.323], [7.107, 8.408, 17.464], [1.024, 7.81, 24.124], [9.771, 1.263, 24.489], [6.551, 0.793, 17.881], [2.809, 0.207, 20.933], [4.195, 0.454, 18.77], [9.773, 5.145, 23.025], [8.027, 6.554, 22.537], [2.79, 9.393, 19.332], [9.984, 0.091, 20.855], [6.063, 0.152, 20.785], [8.024, 4.028, 22.732], [8.027, 9.277, 22.726], [2.843, 5.386, 20.806], [2.774, 6.515, 24.495], [1.217, 8.105, 18.83], [2.769, 1.26, 24.48], [1.022, 4.029, 22.737], [6.276, 6.512, 24.489], [6.184, 9.593, 18.955], [9.88, 10.249, 17.251], [4.519, 4.025, 22.727], [8.022, 2.556, 24.119], [9.771, 3.705, 24.551], [4.525, 1.701, 20.446], [2.625, 2.732, 20.435], [1.019, 6.556, 22.541], [6.847, 10.034, 15.332], [3.332, 0.928, 16.86], [2.65, 7.41, 11.796], [4.732, 1.27, 15.771], [7.601, 2.938, 14.54], [9.631, 5.151, 14.676], [3.366, 7.358, 16.888], [6.702, 3.534, 16.962], [7.221, 6.725, 11.986], [0.933, 4.836, 14.842], [8.074, 7.875, 14.215], [2.947, 2.612, 17.515], [1.322, 4.231, 13.044], [8.129, 4.509, 15.917], [0.46, 2.581, 18.516], [4.512, 6.981, 12.064], [0.115, 1.445, 16.938], [9.016, 1.93, 16.226], [2.815, 7.91, 20.756], [1.006, 5.217, 18.96], [9.63, 7.778, 20.168], [8.133, 10.067, 19.401], [4.946, 7.637, 15.783], [6.416, 2.593, 20.667], [6.846, 1.447, 16.12], [9.805, 2.666, 20.784], [6.782, 8.191, 15.666]]}, "structure_after_r2SCAN": {"cell_angstrom": [10.5, 10.5, 30.0], "elements": "Si O O Si O O Si O O O O O O O O O O O Si Si O Si O O O O Si Si O O Si O O Si Si O Si O Si Si O O O O Si Si O O O O O O O Si Si O O O Si Si Si O O Si O O O Si O O O Si O O O O Hf O O O O Hf O O O O Hf O O O O O O Hf O Hf O O Hf O O O O Hf Hf Hf Hf Hf O Hf Hf Hf Hf O Hf Hf Hf O Hf O O O O Hf O Hf O O O O O O O O O O Hf O O Hf O Hf O O O Nb O O O O Zr O O Nb O O O Nb O Nb Nb O O O O O O O Zr O Nb", "tags": "001001101000110110010000100110111011001001111000011011011100100101110101111211211112112222121222212212221121211121221122111221112212122211222112111111111111111111111111111", "positions_angstrom": [[9.808, 4.388, 6.244], [6.827, 3.411, 8.038], [9.757, 6.789, 12.212], [0.954, 9.727, 6.692], [6.502, 7.398, 5.696], [5.406, 8.169, 13.052], [2.914, 4.42, 9.224], [2.878, 5.903, 8.6], [8.661, 7.466, 9.996], [0.759, 0.532, 5.706], [5.803, 4.938, 6.248], [9.678, 7.114, 7.7], [4.927, 6.91, 10.159], [4.275, 0.36, 11.54], [9.866, 4.404, 7.859], [3.066, 8.404, 9.378], [8.545, 1.281, 12.27], [4.779, 7.23, 7.533], [6.358, 0.833, 6.68], [8.325, -0.032, 11.283], [8.28, 4.0, 5.85], [10.03, 7.358, 6.136], [0.396, 3.266, 5.752], [7.738, 0.859, 7.578], [6.383, 4.5, 10.335], [0.888, 8.255, 6.01], [6.811, 3.658, 6.442], [10.072, 6.931, 10.637], [1.917, 9.946, 11.242], [4.859, 0.7, 7.396], [0.188, 4.178, 9.218], [7.27, 5.568, 15.817], [6.052, 1.917, 12.515], [3.263, 0.778, 7.83], [5.821, 3.411, 9.296], [5.251, 5.19, 12.6], [3.914, 7.117, 8.876], [10.159, 9.804, 7.714], [5.696, 1.004, 11.235], [6.037, 6.415, 6.891], [4.265, 3.652, 8.857], [2.64, 4.382, 10.831], [5.802, 1.941, 9.932], [1.612, 3.789, 8.568], [6.701, 4.987, 11.842], [0.844, 1.93, 6.557], [7.196, 6.24, 8.05], [6.655, 10.052, 5.699], [10.175, 5.834, 5.57], [2.178, 1.961, 11.747], [0.046, 5.589, 9.963], [2.39, 1.992, 7.12], [0.669, 8.022, 10.315], [2.824, 0.728, 10.967], [7.415, 8.677, 6.093], [8.619, 9.085, 12.096], [0.195, 3.23, 10.579], [3.043, 1.018, 9.4], [9.21, 0.554, 8.225], [8.287, 7.394, 8.468], [1.519, 3.416, 11.566], [6.299, 2.237, 5.835], [8.869, 8.301, 5.449], [2.142, 8.447, 10.722], [10.222, 1.77, 7.756], [7.755, 3.923, 12.432], [6.741, 10.317, 10.98], [7.54, 2.388, 12.945], [7.6, 8.695, 7.735], [9.058, 0.296, 9.848], [2.43, 9.941, 7.36], [8.366, 7.543, 12.636], [3.853, 5.142, 18.344], [4.467, 7.53, 18.725], [6.124, 4.617, 20.695], [6.294, 8.168, 24.447], [6.554, 3.164, 19.056], [2.958, 8.639, 17.031], [2.796, 8.171, 24.449], [7.993, 4.643, 18.974], [1.248, -0.54, 18.823], [10.056, 8.704, 18.971], [8.194, 2.004, 18.867], [4.54, 5.766, 22.444], [1.621, 0.132, 15.807], [2.006, 5.515, 15.826], [4.539, 1.768, 24.021], [9.792, 5.729, 24.406], [1.042, 8.49, 22.636], [2.792, 2.916, 24.458], [4.663, 2.595, 19.101], [6.29, 0.475, 24.392], [9.442, 3.892, 17.121], [2.793, 9.605, 22.915], [1.035, 0.52, 22.436], [6.294, 9.606, 22.919], [4.538, 0.515, 22.435], [0.919, 2.668, 15.638], [9.794, 9.61, 22.922], [9.794, 8.173, 24.453], [9.834, 4.635, 20.826], [4.543, 8.488, 22.63], [8.043, 0.519, 22.439], [4.544, 7.022, 24.025], [0.977, 0.81, 20.362], [8.073, 0.612, 20.33], [1.04, 1.768, 24.026], [2.818, 3.382, 18.867], [6.287, 2.916, 24.448], [1.076, 5.916, 20.285], [7.965, 5.984, 20.412], [9.723, 3.389, 19.129], [8.045, 7.022, 24.026], [6.395, 7.157, 20.198], [6.291, 4.356, 22.925], [2.791, 4.357, 22.931], [4.504, 6.013, 20.237], [7.036, 7.767, 17.34], [1.043, 7.024, 24.031], [9.79, 0.477, 24.396], [6.558, 0.158, 17.876], [2.831, -0.555, 20.852], [4.204, -0.306, 18.689], [9.792, 4.359, 22.932], [8.046, 5.768, 22.444], [2.791, 8.643, 19.267], [10.001, -0.684, 20.754], [6.074, -0.618, 20.705], [8.043, 3.242, 22.638], [8.047, 8.491, 22.633], [2.869, 4.615, 20.722], [2.793, 5.729, 24.402], [1.236, 7.33, 18.748], [2.788, 0.474, 24.386], [1.042, 3.243, 22.644], [6.296, 5.726, 24.396], [6.176, 8.873, 18.866], [9.87, 9.532, 17.154], [4.538, 3.239, 22.633], [8.041, 1.77, 24.026], [9.79, 2.919, 24.458], [4.525, 0.929, 20.364], [2.622, 1.968, 20.352], [1.038, 5.77, 22.448], [6.732, 9.469, 15.318], [3.283, 0.191, 16.775], [2.82, 7.488, 11.859], [4.686, 0.663, 15.749], [7.477, 2.488, 14.546], [9.53, 4.511, 14.609], [3.373, 6.649, 16.848], [6.705, 2.938, 16.948], [7.216, 6.543, 11.91], [0.834, 4.248, 14.877], [8.104, 7.477, 14.2], [2.838, 1.825, 17.509], [1.304, 4.048, 13.029], [8.079, 3.963, 15.905], [0.356, 1.763, 18.399], [4.66, 6.957, 12.068], [0.068, 0.725, 16.772], [8.972, 1.19, 16.034], [2.825, 7.14, 20.676], [1.033, 4.426, 18.887], [9.649, 7.018, 20.067], [8.14, 9.306, 19.309], [4.871, 6.967, 15.633], [6.42, 1.823, 20.618], [6.812, 0.847, 16.117], [9.81, 1.904, 20.703], [6.692, 7.617, 15.545]]}, "run_times": ["melt and quench of 2 cells with the learned potential PET-MAD, 64 runs (171 atoms): 4,089 to 6,558 s each on 4 vCPUs (AMD EPYC).", "r²SCAN relaxation, 128 runs (171 atoms): 105 to 1,025 s each on 16 vCPUs (AMD EPYC, Intel Xeon).", "HSE06 single point, 4 runs (171 atoms): 503 to 756 s each on 16 vCPUs (AMD EPYC)."]}